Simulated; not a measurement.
{"formula": "MgCd3S4", "space_group": "P-43m", "property": "piezoelectric response", "method": {"name": "r²SCAN+rVV10, from the Berry phases and stresses of strained cells, the Born charges and the vibrations at Γ, at 0 K, with the response to a field in r²SCAN", "program": "dft", "known_error": "In our tests of r²SCAN on three crystals like wurtzite, d₃₃ was 2 to 20% from the measured one, and a soft crystal's coefficients, or those whose electrons' and atoms' parts largely cancel, can be much further off."}, "notes": ["The coefficients are the independent ones of one domain, in Voigt's notation, with x along a and y in the plane of a and b. e is for a held strain, and d for a free crystal.", "The remaining notes are on the crystal's structure and ground state.", "The gap in r²SCAN+rVV10 is typically 20 to 30% too narrow, by our tests."], "values": {"largest_longitudinal_e_C_per_m2": 0.39, "largest_longitudinal_d_pC_per_N": 7.6, "largest_shear_d_pC_per_N": 13.1, "size_of_hydrostatic_d_pC_per_N": 0.0, "largest_longitudinal_g_mV_m_per_N": 99.6, "largest_thickness_coupling_k2_percent": 2.2, "largest_shear_thickness_coupling_k2_percent": 5.9, "largest_clamped_film_e31f_C_per_m2": 0.38, "largest_harvesting_figure_GPa": 2.0, "e_C_per_m2": {"e14": 0.34}, "d_pC_per_N": {"d14": 13.1}, "elastic_constants_GPa": {"C11": 74.6, "C12": 56.5, "C44": 25.9}}, "structure": {"cell": {"a": 5.798}, "sites": [["Mg", "1a", 0, 0, 0], ["Cd", "3c", 0, 0.5, 0.5], ["S", "4e", 0.2435, 0.2435, 0.2435]], "relaxed_in": "r²SCAN+rVV10", "starting_structure": "a calculated one from the Alexandria database"}, "ground_state": {"method": "r²SCAN+rVV10", "program": "dft", "energy_above_hull_meV_per_atom": 17, "magnetic_order": "none"}, "notes_on_the_results": {"notes": ["The longitudinal e is largest in size along [111], at +0.39 C/m². Of that, −0.64 comes from the electrons with the atoms held, and +1.03 from the atoms' shifts, to which the vibration at 251 cm⁻¹ (80% S and 16% Cd, by kinetic energy) gives +0.61.", "A plate's most nearly longitudinal thickness vibration has a coupling k² of up to 2.2%, with the plate's normal along [111]. Along it, the static permittivity with the cell held is 8.1, and the stiffness against stretching is 97 GPa. A shear thickness vibration's k² is up to 5.9%, with the normal along [110].", "In a film that its substrate holds in the plane, the transverse coefficient e₃₁,f, which is the charge on its faces for a stretch in the plane, is up to 0.38 C/m² in size, with the film's normal along [111]. The harvesting figure e₃₁,f²/ε is up to 2.0 GPa, with the normal along [111], where the film's relative permittivity is 8.3.", "In size, the largest longitudinal d is 7.6 pC/N, along [111]. The largest voltage coefficient g of a plate with electrodes on its faces, which is d over the free crystal's permittivity, both along its normal, is 99.6 mV m/N, along [111]. The largest shear coefficient of any cut is 13.1 pC/N in size, with the field along [001], and the shear in the plane normal to the field. The crystal isn't polar, so an equal pressure on all sides gives no polarisation."]}, "run_times": {"this_property": ["r²SCAN+rVV10 finite-difference Γ-point phonons with their ground state (8 atoms, 5×5×5 k-mesh): 48 s on 16 vCPUs (AMD EPYC).", "r²SCAN DFPT permittivity and Born charges with their ground state (8 atoms, 5×5×5 k-mesh, 6×6×6 k-mesh for the field's response in a reduced basis): 1.7 min on 4 vCPUs (AMD EPYC).", "r²SCAN+rVV10 single point with Berry-phase polarisation, 3 runs (8 atoms, 5×5×5 k-mesh): 15 to 26 s each on 4 vCPUs (AMD EPYC), summing to 66 s.", "Together these used 24 vCPU-minutes."]}}